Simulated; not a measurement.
{"formula": "AlVO4", "space_group": "I-4", "property": "point defect", "of": {"defect": "V on Al's site"}, "method": {"name": "HSE06 supercell at one k-point, with the atoms held where r²SCAN left them after a search in PBEsol, and corrected for its size", "program": "VASP 6.6.1, with our DFT code for the band gap and the permittivities, and pydefect 0.10.1 for the correction"}, "notes": ["Charges from +2 to −2 were calculated, in a supercell of 48 atoms whose images lie 11.1 Å apart. There, at one mean-value k-point, away from Γ, VASP relaxed 21 defect structures with PBEsol, and then, with r²SCAN, the best at each charge that the defect held. A relaxation stops, often at its first step in the second functional, once it is predicted to gain under 4 meV more in the first or 8 meV in the second, and that gain is counted. One that runs out of steps may have up to 50 meV left. The size correction (after Kumagai and Oba) uses a static permittivity of 4.4 to 4.5 by axis.", "Only the nearest neighbours are listed, so longer bonds may be left out.", "In such a compound of V, HSE06's gap may be too wide as well as too narrow, and the levels' depths err with it.", "The remaining notes are on the crystal's structure and ground state.", "In our tests on thirteen oxides of pentavalent V, the gap in r²SCAN was from 13% narrower than the measured one to 30% wider, and more often wider."], "caution": "Some of these results are doubtful; see the notes after them.", "structure": {"cell": {"a": 5.547, "c": 7.937}, "sites": [["Al", "2a", 0, 0, 0], ["V", "2c", 0, 0.5, 0.25], ["O", "8g", 0.0438, 0.2536, 0.1267]], "relaxed_in": "r²SCAN", "starting_structure": "a calculated one from the Open Quantum Materials Database"}, "values": {"host_band_gap_eV": 5.02, "stable_charges": null, "transition_levels": [{"charges": "+2/+1", "above_valence_band_eV": 1.3, "below_conduction_band_eV": 3.72}, {"charges": "+1/0", "above_valence_band_eV": 2.67, "below_conduction_band_eV": 2.34}, {"charges": "0/-1", "above_valence_band_eV": null, "below_conduction_band_eV": null}]}, "ground_state": {"method": "r²SCAN", "program": "our DFT code", "energy_above_hull_meV_per_atom": 40, "magnetic_order": "none"}, "notes_on_the_results": {"notes": ["VASP then ran HSE06 on six of the defect's structures and on the perfect cell, with the atoms held. Those are the states that were stable in r²SCAN or might become so, with any other spin that lay lowest in PBEsol but that neither of the two could hold, and the hybrid hasn't tested any other charge. The valence-band top is the perfect cell's highest level, moved by r²SCAN's step from its k-point to the true top, and the gap of 5.0 eV is HSE06's by our DFT code.", "The study in r²SCAN has these doubts. At a charge of −1, but for the move of the conduction-band bottom to HSE06's, electrons are bound hardly more deeply than in the perfect crystal, if at all, and may lie on the host. So that charge isn't counted. Whether a charge more negative than 0 is stable isn't known, since that turns on an energy that this method can't give. The hybrid ran only on its structures, so a level beside a charge of −1 isn't settled here either.", "As the Fermi level rises through the gap, the defect's charge seems to go from +2 to +1, then 0, then −1. (+2/+1) lies 1.30 eV above the valence-band top and 3.72 eV below the conduction-band bottom. (+1/0) lies 2.67 eV above the valence-band top and 2.34 eV below the conduction-band bottom. (0/−1) isn't settled, and came out 4.88 eV above the valence-band top and 0.14 eV below the conduction-band bottom.", "Counting from the valence-band top, the study from r²SCAN's energies, in the same gap, has (+2/+1) at 1.65 eV; (+1/0) at 2.77 eV; (0/−1) at 4.56 eV. Not all of that study's levels are settled.", "At a charge of +2, it has 4 O at 1.71 Å, where Al had 4 O at 1.75 Å. At a charge of +1, with one unpaired electron and 83% of the atoms' spin on one V, it has 4 O at 1.76 Å, where Al had 4 O at 1.75 Å. At a charge of 0, with two unpaired electrons and 77% of the atoms' spin on one V, it has 4 O at 1.82 Å, where Al had 4 O at 1.75 Å. At a charge of −1, with three unpaired electrons and 48% of the atoms' spin on one V, it has 4 O at 1.82 Å, where Al had 4 O at 1.75 Å.", "At a charge of −2 the run of a structure that isn't among the stable ones in r²SCAN didn't finish soundly, and is left out.", "At a charge of −2, HSE06 leaves a force of 2.5 eV/Å, net of any in the perfect cell, on an atom of a localised state that misses being stable by 0.39 eV, so that state might gain up to some tenths of an eV by relaxing.", "Where V has a partly filled d or f shell, its levels are less sure, since its structures and spins come from semilocal functionals, and a hybrid too can misplace such a shell. At a charge of −2 a state with two unpaired electrons lay lowest in PBEsol, but had some of its charge in a band. So the one that was kept, with four unpaired electrons, may be an excited state, and that charge more stable than it seems.", "The remaining notes are on the crystal's structure and ground state.", "The crystal's relaxation moved far from the starting structure.", "The crystal lies 40 meV per atom above another structure of this formula, one from the Materials Project in space group P-1."], "on_the_method": {"known_error": "This sort of defect wasn't checked systematically, but donors' levels deeper than 0.1 eV were 0.3 eV from measured ones on average, and anion vacancies' 0.5 eV."}}, "run_times": {"this_property": ["Our DFT code, r²SCAN single point (6 atoms, 4×4×4 k-mesh): 5 s on 4 vCPUs (AMD EPYC).", "Our DFT code, HSE06 single point with band energies (6 atoms, 4×4×4 k-mesh, bands at 1 k-point): 13 s on 16 vCPUs (AMD EPYC).", "Our DFT code, r²SCAN single point with band energies (6 atoms, 6×6×6 k-mesh, bands at 4 k-points): 6 s on 4 vCPUs (AMD EPYC).", "Our DFT code, r²SCAN DFPT Γ-point phonons, permittivity and Born charges with their ground state (6 atoms, 4×4×4 k-mesh, further k-points of its own for the field's response): 20 s on 4 vCPUs (AMD EPYC).", "pydefect, finite-size charge corrections, 25 runs: 2 to 3 s each on 4 vCPUs (AMD EPYC), summing to 54 s.", "Its runs, timed or not, include those on the perfect crystal, and the semilocal search for the defect's structures."]}}